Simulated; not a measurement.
{"formula": "SrV2O(PO4)2", "space_group": "Pnma", "property": "surface energy and band edges", "of": {"face": "(1 0 0)", "terminations": ["half a plane of O, with V at 0.13 Å beneath it as cut", "half a plane of O, with P at 0.91 Å beneath it as cut"]}, "method": {"name": "r²SCAN+U (U = 1 eV on V) on a slab", "program": "dft"}, "notes": ["The cut leaves half of one plane on each side, and a face that ends in a whole plane can have very different values.", "The cut breaks 8.1 V–O (2.00 to 2.19 Å) and 6.1 Sr–O (2.52 to 2.98 Å) bonds per nm², for the two new faces together.", "The slab's two sides differ, so its energy and stress are their means, and any pair of numbers is in the order of the terminations.", "With a U, the d or f electrons at a face may have several states, and no other was sought.", "The slab is bare and stoichiometric. A learned potential (PET-OMat) chose its cut.", "The remaining notes are on the crystal's structure and ground state.", "In our tests on oxides, the gap in r²SCAN with a U missed measured ones by 0.5 eV on average, and was about as often too wide as too narrow.", "r²SCAN+U can choose the wrong magnetic order, or give one to a crystal that really has none."], "caution": "Some of these results are doubtful; see the notes after them.", "values": {"mean_surface_energy_J_per_m2": null, "ionisation_energy_eV": null, "electron_affinity_eV": null}, "structure": {"cell": {"a": 14.227, "b": 6.569, "c": 7.538}, "sites": [["Sr", "4c", 0.2189, 0.25, 0.1227], ["V", "4a", 0, 0, 0], ["V", "4c", 0.1169, 0.25, 0.6551], ["P", "4c", 0.3099, 0.25, 0.6111], ["P", "4c", 0.4386, 0.25, 0.1461], ["O", "4c", 0.0126, 0.25, 0.4975], ["O", "4c", 0.0551, 0.25, 0.8759], ["O", "4c", 0.2339, 0.25, 0.4656], ["O", "4c", 0.2508, 0.25, 0.7822], ["O", "4c", 0.4902, 0.25, 0.3283], ["O", "8d", 0.1262, 0.5638, 0.6393], ["O", "8d", 0.1264, 0.5611, 0.1014]], "relaxed_in": "r²SCAN+U (U = 1 eV on V)", "starting_structure": "a measured one from the Crystallography Open Database", "slab": {"atoms": 112, "thickness_A": 28.5, "surface_cell": {"a": 6.57, "b": 7.54, "gamma": 90.0}}}, "ground_state": {"method": "r²SCAN+U", "program": "dft", "energy_above_hull_meV_per_atom": 0, "magnetic_order": "ferromagnetic", "kind_of_order_is_decided_in_this_method": false}, "notes_on_the_results": {"notes": ["Those differ slightly, which adds to the error of any difference between the runs, and can by itself fail a check.", "As cut, the slab has an electric field inside, from a polar cut or from charge that passes between its sides, and it wasn't relaxed. Another termination of this face needn't have one. Such a field tilts a slab's levels, and makes its energy depend on its thickness. So its figures are unreliable, and none is given as a value.", "The remaining notes are on the crystal's structure and ground state.", "The magnetic order is undecided, since the lowest states are too close to rank with confidence."], "on_the_method": {"known_error": "None applies, since it gives no value."}}, "run_times": {"this_property": ["The learned potential PET-OMat, first guess at the structure, which DFT may not use (56 atoms): 19 s on 4 vCPUs (AMD EPYC).", "The learned potential PET-OMat, screening and relaxations of candidate slabs, 5 runs: from 14 s (at most 96 atoms) to 31 min (at most 200 atoms, 12 faces) on 16 vCPUs (AMD EPYC), summing to 47 min.", "r²SCAN+U relaxation in a fixed cell, 8 runs (spin-polarised): from 4.1 min (56 atoms, 50 k-points, 7 steps) to 24 min (112 atoms, 8 k-points, cell with vacuum, 13 steps) on 16 vCPUs, summing to 1.7 h.", "r²SCAN+U single point, 12 runs (spin-polarised): from 46 s (56 atoms, 60 k-points) to 7.2 min (168 atoms, 10 k-points, cell with vacuum) on 16 vCPUs, summing to 35 min.", "r²SCAN+U single point, 3 runs (168 atoms, spin-polarised, cell with vacuum): from 18 min (10 k-points) to 90 min (36 k-points) on 32 vCPUs, summing to 2.2 h.", "r²SCAN+U single point with band energies, 4 runs (spin-polarised): from 20 s (56 atoms, 18 k-points, bands at 1 k-point) to 16 min (168 atoms, 10 k-points, bands at 17 k-points, cell with vacuum) on 16 vCPUs, summing to 32 min.", "HSE06 single point (56 atoms, 18 k-points, spin-polarised): 92 s on 32 vCPUs (AMD EPYC).", "HSE06 single point, with its SCF unconverged (112 atoms, 6 k-points, spin-polarised, cell with vacuum): 36 min on 32 vCPUs (Intel Xeon).", "HSE06 single point (112 atoms, 6 k-points, spin-polarised, cell with vacuum): 6.2 h on 32 vCPUs (Intel Xeon).", "r²SCAN+U single point, with its SCF unconverged, 2 runs (112 atoms, spin-polarised, cell with vacuum): 2.9 h (20 k-points) and 5.4 h (72 k-points) on 32 vCPUs.", "r²SCAN+U single point, out of memory, 2 runs (112 atoms, spin-polarised, cell with vacuum): 8 s (20 k-points) and 63 s (72 k-points) on 32 vCPUs.", "r²SCAN+U single point, 2 runs (112 atoms, spin-polarised, cell with vacuum): 92 min (20 k-points) and 2.0 h (72 k-points) on 32 vCPUs.", "HSE06 single point, unfinished (56 atoms, 9 k-points, spin-polarised, cell with vacuum): 20 h on 16 vCPUs (Intel Xeon).", "Together these used 1046 vCPU-hours.", "These runs were for 5 cuts of its faces together."]}}